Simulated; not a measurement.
{"formula": "La4YIn5", "space_group": "P4/mmm", "property": "orbital make-up of the electronic states", "method": {"name": "r²SCAN, with Löwdin's projections of the states", "program": "our DFT code", "known_error": "In our tests on 61 crystals, our DFT code and VASP agreed within 0.05 eV on a centre and 1 point on a share nine times in ten, but another choice of orbitals often changes a share by 10 to 60% of itself, and typically moves a centre by 0.1 eV, or by 0.3 for an early metal's d and 0.7 for a metal's p."}, "notes": ["Our DFT code projects the states on free atoms' orbitals, made orthogonal by Löwdin's method, and our own script averages over energy, so counts and shares are approximate.", "A shell's centre is the mean energy of the middle 80% of its filled states, over all its element's atoms, and its marks are the means around their 10% and 90% points. Its count includes its share of the bonds, so a formally empty shell has one too.", "Energies are from the Fermi level, and states are counted down to −12 eV, or −17 for La 5d, Y 4d, In 5s and In 5p. A shell may have gaps between its marks, so its centre is a mean and needn't be a level. Weight in a distant band can pull a mark far out, and the centre too.", "Densities of states are of both spins, and are converged to about 5%, except beside narrow peaks and in dips. Those at the Fermi level are averaged over about 0.1 eV, so beside a steep edge they take in its tail.", "The rest of the states lies in shells that aren't named, such as most elements' outer s, or in no orbital, as between the atoms. Most metals' empty p shells aren't projected on, so their neighbours' counts and shares take in part of that weight.", "The d shells of La and Y are wide enough to take in part of the neighbours' states, so their weight in the filled states and at the Fermi level can be too high.", "The f shell of La is empty in the free atom, so its count is mixed in from other states, and its weight in the filled states and at the Fermi level depends much on the projection.", "These states are calculated without spin–orbit coupling, which would split In 5p."], "structure": {"cell": {"a": 3.876, "c": 20}, "sites": [["La", "2g", 0, 0, 0.192], ["La", "2g", 0, 0, 0.3973], ["Y", "1a", 0, 0, 0], ["In", "1d", 0.5, 0.5, 0.5], ["In", "2h", 0.5, 0.5, 0.0875], ["In", "2h", 0.5, 0.5, 0.2943]], "relaxed_in": "r²SCAN", "starting_structure": "a calculated one from the Alexandria database"}, "values": {"filled_shells": {"La 5d": {"electrons_per_atom": 2.2, "centre_eV": -1.74, "lower_mark_eV": -5.3, "upper_mark_eV": -0.2}, "La 4f": {"electrons_per_atom": 0.1, "centre_eV": -1.01, "lower_mark_eV": -3.3, "upper_mark_eV": -0.2}, "Y 4d": {"electrons_per_atom": 2.0, "centre_eV": -1.99, "lower_mark_eV": -5.5, "upper_mark_eV": -0.3}, "In 5s": {"electrons_per_atom": 1.2, "centre_eV": -5.45, "lower_mark_eV": -6.5, "upper_mark_eV": -3.5}, "In 5p": {"electrons_per_atom": 2.0, "centre_eV": -1.6, "lower_mark_eV": -4.0, "upper_mark_eV": -0.5}}, "states_at_the_fermi_level_per_eV_per_atom": 0.43, "mean_states_per_eV_per_atom_in_ranges_from_the_fermi_level": {"−1.5 to 0 eV": 0.73, "−0.3 to 0 eV": 0.65, "0 to 0.3 eV": 0.37, "0 to 1.5 eV": 1.15}, "shares_at_the_fermi_level_percent": {"La 5d": 53, "In 5p": 23, "Y 4d": 10, "La 4f": 6, "In 5s": 5, "the rest": 3}, "states_at_the_fermi_level_per_eV_per_atom_of_its_element": {"La 5d": 0.58, "La 4f": 0.065, "Y 4d": 0.44, "In 5s": 0.042, "In 5p": 0.2}}, "ground_state": {"method": "r²SCAN", "program": "our DFT code", "energy_above_hull_meV_per_atom": 19, "magnetic_order": "none"}, "notes_on_the_results": {"notes": ["Within 1.5 eV of the Fermi level the density of states, per eV and atom and averaged over about 0.1 eV, is highest (1.73) at +0.75 eV. Within 1.5 eV of the Fermi level it is lowest (0.36) at +0.25 eV."]}, "run_times": {"this_property": ["Our DFT code, r²SCAN single point with density of states (10 atoms, 243 k-points, 1,156-point k-mesh for the density of states): 26 s on 16 vCPUs (AMD EPYC)."]}}